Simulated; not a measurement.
{"material": "amorphous La₃₇Hf₃₄Al₂₉ oxide", "nominal_atomic_percent": {"Al": 10.86, "Hf": 12.73, "La": 13.86, "O": 62.55}, "how_its_cells_were_made": "The learned potential PET-MAD-S 1.6 cooled 6 melts of about 102 atoms (starting temperature 4200 to 4500 K) at 92 to 99 K/ps, with its pressure corrected to DFT's, to 45% of their starting temperature, and then to 300 K in a few ps. VASP, in r²SCAN+rVV10 without spin, then relaxed each glass's atoms and volume at 0 K. Springs kept the hot anions from pairing. So fast a quench leaves more disorder than a real glass has, and the composition may really crystallise or unmix.", "cell": "Number 6 of 6. One cell's values scatter about the glass's.", "atoms_in_the_cell": {"Al": 11, "Hf": 13, "La": 13, "O": 62}, "structure": {"method": "A learned potential's quench, last relaxed in r²SCAN+rVV10 by our DFT code.", "cubic_cell_side_angstrom": 11.397, "positions_angstrom": {"Al": [[1.18, 7.61, 6.28], [9.73, 9.21, 5.44], [8.26, 10.61, 1.71], [9.94, 9.01, 11.11], [8.88, 0.3, 10.4], [7.64, 8.63, 3.81], [10.56, 8.78, 2.44], [6.67, 3.71, 10.51], [3.08, 9.97, 5.87], [6.85, 0.61, 8.24], [4.81, 8.51, 1.31]], "Hf": [[5.17, 10.94, 3.7], [6.33, 2.68, 5.68], [5.74, 6.15, 7.89], [5.44, 0.34, 11.38], [0.39, 3.89, 3.23], [9.96, 3.59, 11.33], [6.04, 5.78, 4.69], [0.43, 6.61, 0.73], [4.12, 3.26, 8.18], [9.86, 1.17, 5.25], [2.94, 4.68, 5.63], [6.45, 9.04, 6.58], [10.73, 1.07, 1.82]], "La": [[8.04, 6.23, 1.23], [0.07, 9.8, 8.26], [9.42, 3.1, 8.03], [1.05, 5.28, 8.72], [2.62, 7.35, 3.36], [2.04, 9.85, 0.56], [6.96, 2.55, 2.2], [9.48, 5.99, 5.7], [6.66, 8.7, 10.18], [1.68, 1.87, 10.49], [3.56, 10.67, 8.82], [1.98, 1.57, 6.07], [4.16, 5.74, 11.11]], "O": [[6.46, 3.92, 4.01], [5.56, 0.48, 1.97], [7.06, 7.75, 8.08], [10.31, 4.55, 4.23], [1.4, 10.83, 9.8], [9.85, 1.39, 11.38], [6.35, 9.61, 4.61], [9.47, 9.26, 3.72], [8.35, 1.13, 8.98], [5.73, 4.4, 9.16], [8.38, 3.86, 10.1], [8.23, 8.31, 5.62], [3.17, 1.45, 8.25], [8.79, 0.65, 2.62], [4.9, 7.11, 9.44], [1.91, 3.42, 4.4], [8.61, 7.91, 11.03], [7.25, 9.34, 2.24], [1.91, 10.7, 6.97], [1.49, 6.05, 5.6], [1.15, 5.56, 2.37], [5.51, 7.15, 6.07], [0.17, 8.39, 11.05], [1.01, 0.33, 1.24], [0.9, 8.69, 2.36], [4.27, 9.27, 2.81], [10.11, 7.21, 1.94], [10.11, 10.76, 6.04], [0.08, 2.96, 1.37], [8.38, 2.29, 5.91], [6.17, 1.19, 4.45], [11.11, 1.72, 3.74], [4.5, 9.67, 6.87], [7.32, 6.85, 3.6], [4.71, 9.71, 0.02], [1.21, 7.77, 8.01], [4.32, 3.08, 5.96], [6.01, 2.06, 7.66], [11.02, 1.85, 6.61], [3.54, 0.66, 11.05], [10.9, 8.04, 5.94], [3.27, 7.58, 1.09], [6.28, 2.12, 11.11], [9.72, 10.23, 9.86], [3.09, 3.7, 9.87], [6.9, 4.92, 6.4], [2.27, 8.58, 5.3], [1.74, 5.95, 10.8], [11.23, 3.25, 9.67], [7.24, 10.72, 7.16], [8.77, 3.77, 1.54], [2.09, 3.64, 7.24], [10.31, 5.18, 7.55], [10.43, 5.5, 11.32], [7.62, 11.03, 0.1], [3.49, 11.26, 4.74], [5.96, 7.35, 0.7], [3.97, 5.29, 7.37], [9.94, 10.01, 1.25], [4.11, 5.62, 4.2], [6.22, 4.61, 0.57], [5.84, 11.13, 9.41]]}}, "density": {"method": "The volume that VASP's r²SCAN+rVV10 gave after the learned potential's quench.", "known_error": "It was 4% from the measured density (root mean square) in 45 oxide glasses and dense films.", "g_per_cm3": 6.07}, "thermal_conductivity": {"method": "Calculated by the harmonic theory of Allen and Feldman, in r²SCAN+rVV10 without spin, by our plane-wave PAW DFT code. That relaxed the cell's atoms again at its volume, to 0.003 eV/Å, and found its force constants by perturbation theory, at 500 eV and Γ. They were interpolated to 4×4×4 wavevectors, with the long-ranged forces of the Born charges. A mode's diffusivity sums its couplings to the others by the heat flux, and we gave that sum's delta function a Gaussian's standard deviation of 1.1 meV, which is four spacings of the lower half of the modes. The modes have Bose–Einstein statistics, and the structure is frozen at every temperature. Anharmonicity, the long free paths of sound waves, any electrons' heat and a film's interfaces are left out.", "known_error": "It usually reads low, and it failed its check on films. For about 55 bulk oxide glasses at room temperature, it gave a median 0.8 of the measured value, and 0.65 to 1.1 for eight in ten. About a quarter of those were measured as diffusivities, which we multiplied by our own heat capacities. For 19 oxide and nitride films the median was 0.8 too, but that range was 0.5 to 1.6, and it predicted the changes between one laboratory's films no better than assuming none. In–Zn and In–Ga–Zn oxides read 0.45 to 0.75, and no oxide of Hf or Zr could be checked. Other temperatures are nearly unchecked, and the cold values can be much lower still, as Si₃N₄'s was at 100 K.", "at_300_k_w_per_m_k": 0.672, "along_x_y_and_z_at_300_k_w_per_m_k": [0.629, 0.704, 0.683], "by_temperature_w_per_m_k": {"100 K": 0.356, "150 K": 0.477, "200 K": 0.565, "250 K": 0.628, "300 K": 0.672, "400 K": 0.728, "500 K": 0.759, "600 K": 0.778}}, "dielectric_response": {"method": "Perturbation theory in r²SCAN+rVV10 by our DFT code, on a shifted 2×2×2 mesh, with the ions' part from the harmonic modes at Γ. One soft mode can dominate that part in a cell.", "known_error": "These weren't themselves checked against measurements. In 356 oxide cells both constants were a median 2% above those of a method in VASP, whose static constant erred by about 25% against measured oxides. That one was 1.6 to 1.8 times too high for five of nine films with much La or Zr, and only 0.4 to 0.6 of the four highest measured constants, those of Nb₂O₅, SrTa₂O₆, LaLuO₃ and a bismuth borate.", "electronic_dielectric_constant": 3.57, "static_dielectric_constant": 16.1, "mean_born_charges_e": {"Al": 2.72, "Hf": 4.63, "La": 4.04, "O": -2.3}}, "run_times": ["r²SCAN+rVV10 relaxation, perturbation theory with a field and Allen–Feldman sums in our DFT code (99 atoms): 694 s on 16 vCPUs (AMD EPYC)."]}